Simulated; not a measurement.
{"formula": "LaIrIn2Bi", "space_group": "P4/mmm", "property": "Mössbauer parameters", "of": {"nucleus": "193Ir"}, "method": {"name": "r²SCAN+rVV10", "program": "dft", "known_error": "These runs use's own PAW data, which differ from the ground state's."}, "notes": ["Spin–orbit coupling is left out, which can move the gradients at and beside Ir, In and Bi. In our tests it moved some heavy elements' by next to nothing, and Bi's in Bi₂Se₃ by over half."], "caution": "The crystal's structure or ground state is in some doubt; see the notes after the results.", "structure": {"cell": {"a": 5.136, "c": 5.435}, "sites": [["La", "1a", 0, 0, 0], ["Ir", "1b", 0, 0, 0.5], ["In", "2e", 0, 0.5, 0.5], ["Bi", "1c", 0.5, 0.5, 0]], "relaxed_in": "r²SCAN+rVV10", "starting_structure": "a calculated one from the Alexandria database"}, "values": {"sites": {"Ir": {"isomer_shift_mm_per_s": 1.31, "quadrupole_splitting_mm_per_s": 9.39, "Vzz_1e21_V_per_m2": 60.9, "asymmetry": 0, "Vzz_axis": "along c (towards a neighbouring La)"}}}, "ground_state": {"method": "r²SCAN+rVV10", "program": "dft", "energy_above_hull_meV_per_atom": 134, "magnetic_order": "none"}, "notes_on_the_results": {"notes": ["The parameters are for atoms at rest. Velocities are for the γ ray of 73 keV. The splitting has the sign of eQVzz, for the ground level's tabulated quadrupole moment Q of +751 mb (Stone, IAEA, INDC(NDS)-0833, 2021).", "By Löwdin's projections in the DFT code, Ir's d orbitals hold 8.21 electrons, and dxy + dx²−y² − (dxz + dyz)/2 − dz² is 0.00, with z along the axis of Vzz. These counts move charge from anions to cations, so they compare only between sites with like neighbours, and to about 0.03 electron. A positive imbalance makes Vzz more positive, but uneven p orbitals, which aren't counted, often outweigh it.", "The isomer shift is against Ir metal, from the density at the nucleus by a straight line that is fitted to the measured shifts of 7 sites. So few sites make the known error itself unsure, and five of them are complex ions, which we calculated in salts of our own choice.", "The remaining notes are on the crystal's structure and ground state.", "Spin–orbit coupling takes the ground state's density of states at the Fermi level from 0.62 to 0.87 per eV per atom. So large a change may come from a sharp peak, and is then unreliable."]}, "run_times": {"this_property": ["r²SCAN+rVV10 single point with electric field gradients (5 atoms, 2,816 k-points): 89 s on 4 vCPUs (Intel Xeon).", "r²SCAN+rVV10 single point with electric field gradients on a coarser k-mesh as a check (5 atoms, 1,296 k-points): 15 s on 4 vCPUs (Intel Xeon).", "r²SCAN+rVV10 single point (5 atoms, 588 k-points): 18 s on 4 vCPUs (AMD EPYC).", "Together these used 8.1 vCPU-minutes."]}}